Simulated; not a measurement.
{"material": "amorphous In₀.₈La₀.₂O₁.₅ on 4H-SiC", "family": "amorphous insulators on GaN and silicon carbide", "design": {"channel": "4H-SiC", "host": "In", "guest": "La", "share": 0.2, "nitrogen": 0}, "what": "one periodic stack of amorphous In₀.₈La₀.₂O₁.₅ and 4H-SiC(0001), with two interfaces", "formula": "In32La8C120H24O72Si120", "method": "Quenched from the melt with the learned potential PET-MAD, and partly relaxed in r²SCAN with the channel's inner planes held. The barriers use this stack's line-up, HSE06 edges for the channel, and dielectric-dependent PBE0 edges for the vibrating glass. The channel is two mirrored halves, whose backs are capped with hydrogen and face each other across a gap.", "check_against_measurements": {"summary": "Barriers for holes were compared with 18 photoemission values from three groups, mostly of simple oxides on GaN. A change of insulator within one group's values was 0.63 eV off, against 1.03 eV for predicting no change, but among the metal oxides alone it was hardly better than predicting no change. Barriers for electrons failed the same check (1.6 eV off, no better than no change), and oxynitrides, the interface's own dipole and the other properties are unchecked.", "properties": {"barrier for holes": {"bar": "missed, with an error in a change of 0.63 eV, where 0.5 was allowed and predicting no change gives 1.03", "least_change_taken_as_resolved": "0.65 eV"}}, "failed": {"barrier for electrons": "an error in a change of 1.63 eV, against a bar of 0.50 and 1.60 for predicting no change"}}, "known_limit": "Against 12 measured cases on GaN and SiC, ten of this method's conduction edges were within about 0.8 eV, as often high as low. MgO's was about 3 eV too low, and that of an oxide of Al and Ti 1.5 eV too high. So a change in the barrier for electrons between insulators was no better than predicting none.", "caveats": ["By our own rule, a cell is partly crystallised if its cations' strongest Bragg peak is over half a perfect crystal's. Glassy ones have 0.15 to 0.4 of it, and some lie between.", "The hybrid's gaps of these glasses can miss those of real films by about 2 eV either way. Silica's is 9.9 eV against a measured 8.9 (Afanas'ev and Stesmans, 2000), and MgO's barriers on GaN are 2.3 eV for holes and 0.1 for electrons, against a measured 1.2 and 2.8 (Supardan and colleagues, 2019)."], "quench_ps": 13.8, "partly_crystallised": false, "strongest_bragg_peak_of_the_cations": 0.229, "barriers_ev": {"electrons": -1.309, "holes": 1.349}, "r2scan_gap_at_one_k_point_ev": 0.023, "largest_force_left_ev_angstrom": 0.081, "structure_from_learned_potential": {"lattice_angstrom": [[9.228, 5.328, 0.0], [-9.228, 5.328, 0.0], [0.0, 0.0, 46.166]], "sites_fractional": [["Si", 0.9991, 0.5019, 0.5939], ["Si", 0.1673, 0.837, 0.5941], ["Si", 0.9997, 0.0015, 0.5935], ["Si", 0.1671, 0.3329, 0.5949], ["Si", 0.3338, 0.6667, 0.5953], ["Si", 0.3366, 0.1656, 0.5936], ["Si", 0.4995, 0.4974, 0.5945], ["Si", 0.6669, 0.831, 0.5941], ["Si", 0.5026, 0.9991, 0.5949], ["Si", 0.6688, 0.3345, 0.5929], ["Si", 0.8354, 0.6711, 0.5945], ["Si", 0.835, 0.1643, 0.5927], ["C", 0.1679, 0.6684, 0.581], ["C", 0.3363, 0.9997, 0.5802], ["C", 0.1694, 0.1684, 0.5804], ["C", 0.3332, 0.5, 0.581], ["C", 0.5, 0.8321, 0.5808], ["C", 0.5009, 0.3334, 0.5797], ["C", 0.6655, 0.6648, 0.5804], ["C", 0.8318, 0.9975, 0.5794], ["C", 0.6679, 0.166, 0.5801], ["C", 0.8345, 0.5027, 0.58], ["C", 0.0017, 0.8358, 0.5798], ["C", 0.0015, 0.3346, 0.5805], ["Si", 0.167, 0.6671, 0.5397], ["Si", 0.3339, 0.9998, 0.5394], ["Si", 0.1673, 0.1672, 0.5395], ["Si", 0.3333, 0.5001, 0.5398], ["Si", 0.4997, 0.833, 0.5397], ["Si", 0.5, 0.3336, 0.5392], ["Si", 0.6663, 0.6662, 0.5396], ["Si", 0.8326, 0.9991, 0.539], ["Si", 0.6665, 0.1662, 0.5393], ["Si", 0.8336, 0.5007, 0.5393], ["Si", 0.0002, 0.8337, 0.5393], ["Si", 0.0005, 0.3337, 0.5394], ["C", 0.1667, 0.5, 0.5255], ["C", 0.3333, 0.8333, 0.5255], ["C", 0.1667, 1.0, 0.5255], ["C", 0.3333, 0.3333, 0.5255], ["C", 0.5, 0.6667, 0.5255], ["C", 0.5, 0.1667, 0.5255], ["C", 0.6667, 0.5, 0.5255], ["C", 0.8333, 0.8333, 0.5255], ["C", 0.6667, 1.0, 0.5255], ["C", 0.8333, 0.3333, 0.5255], ["C", 0.0, 0.6667, 0.5255], ["C", 0.0, 0.1667, 0.5255], ["Si", 0.1667, 0.5, 0.4845], ["Si", 0.3333, 0.8333, 0.4845], ["Si", 0.1667, 1.0, 0.4845], ["Si", 0.3333, 0.3333, 0.4845], ["Si", 0.5, 0.6667, 0.4845], ["Si", 0.5, 0.1667, 0.4845], ["Si", 0.6667, 0.5, 0.4845], ["Si", 0.8333, 0.8333, 0.4845], ["Si", 0.6667, 1.0, 0.4845], ["Si", 0.8333, 0.3333, 0.4845], ["Si", 0.0, 0.6667, 0.4845], ["Si", 0.0, 0.1667, 0.4845], ["C", 0.1667, 0.6667, 0.4709], ["C", 0.3333, 0.0, 0.4709], ["C", 0.1667, 0.1667, 0.4709], ["C", 0.3333, 0.5, 0.4709], ["C", 0.5, 0.8333, 0.4709], ["C", 0.5, 0.3333, 0.4709], ["C", 0.6667, 0.6667, 0.4709], ["C", 0.8333, 0.0, 0.4709], ["C", 0.6667, 0.1667, 0.4709], ["C", 0.8333, 0.5, 0.4709], ["C", 0.0, 0.8333, 0.4709], ["C", 0.0, 0.3333, 0.4709], ["Si", 0.1667, 0.6667, 0.43], ["Si", 0.3333, 0.0, 0.43], ["Si", 0.1667, 0.1667, 0.43], ["Si", 0.3333, 0.5, 0.43], ["Si", 0.5, 0.8333, 0.43], ["Si", 0.5, 0.3333, 0.43], ["Si", 0.6667, 0.6667, 0.43], ["Si", 0.8333, 0.0, 0.43], ["Si", 0.6667, 0.1667, 0.43], ["Si", 0.8333, 0.5, 0.43], ["Si", 0.0, 0.8333, 0.43], ["Si", 0.0, 0.3333, 0.43], ["C", 1.0, 0.5, 0.4165], ["C", 0.1667, 0.8333, 0.4165], ["C", 0.0, 0.0, 0.4165], ["C", 0.1667, 0.3333, 0.4165], ["C", 0.3333, 0.6667, 0.4165], ["C", 0.3333, 0.1667, 0.4165], ["C", 0.5, 0.5, 0.4165], ["C", 0.6667, 0.8333, 0.4165], ["C", 0.5, 1.0, 0.4165], ["C", 0.6667, 0.3333, 0.4165], ["C", 0.8333, 0.6667, 0.4165], ["C", 0.8333, 0.1667, 0.4165], ["Si", 1.0, 0.5, 0.3754], ["Si", 0.1667, 0.8333, 0.3754], ["Si", 0.0, 0.0, 0.3754], ["Si", 0.1667, 0.3333, 0.3754], ["Si", 0.3333, 0.6667, 0.3754], ["Si", 0.3333, 0.1667, 0.3754], ["Si", 0.5, 0.5, 0.3754], ["Si", 0.6667, 0.8333, 0.3754], ["Si", 0.5, 1.0, 0.3754], ["Si", 0.6667, 0.3333, 0.3754], ["Si", 0.8333, 0.6667, 0.3754], ["Si", 0.8333, 0.1667, 0.3754], ["C", 0.1667, 0.6667, 0.3618], ["C", 0.3333, 0.0, 0.3618], ["C", 0.1667, 0.1667, 0.3618], ["C", 0.3333, 0.5, 0.3618], ["C", 0.5, 0.8333, 0.3618], ["C", 0.5, 0.3333, 0.3618], ["C", 0.6667, 0.6667, 0.3618], ["C", 0.8333, 0.0, 0.3618], ["C", 0.6667, 0.1667, 0.3618], ["C", 0.8333, 0.5, 0.3618], ["C", 0.0, 0.8333, 0.3618], ["C", 0.0, 0.3333, 0.3618], ["H", 0.1667, 0.6667, 0.3386], ["H", 0.3333, 0.0, 0.3386], ["H", 0.1667, 0.1667, 0.3386], ["H", 0.3333, 0.5, 0.3386], ["H", 0.5, 0.8333, 0.3386], ["H", 0.5, 0.3333, 0.3386], ["H", 0.6667, 0.6667, 0.3386], ["H", 0.8333, 0.0, 0.3386], ["H", 0.6667, 0.1667, 0.3386], ["H", 0.8333, 0.5, 0.3386], ["H", 0.0, 0.8333, 0.3386], ["H", 0.0, 0.3333, 0.3386], ["Si", 0.9978, 0.5015, 0.9987], ["Si", 0.1685, 0.8391, 0.9976], ["Si", 0.9993, 0.0004, 0.9977], ["Si", 0.1634, 0.332, 0.9998], ["Si", 0.3304, 0.662, 0.0002], ["Si", 0.3353, 0.1729, 0.0001], ["Si", 0.5018, 0.5022, 0.9996], ["Si", 0.6659, 0.8338, 0.9994], ["Si", 0.4972, 0.0018, 0.0014], ["Si", 0.6657, 0.3359, 0.0003], ["Si", 0.8354, 0.6708, 0.9999], ["Si", 0.8294, 0.1668, 0.9996], ["C", 0.1665, 0.6695, 0.0124], ["C", 0.3322, 0.0032, 0.014], ["C", 0.164, 0.1663, 0.0133], ["C", 0.332, 0.4978, 0.0138], ["C", 0.4978, 0.8323, 0.0134], ["C", 0.501, 0.337, 0.0143], ["C", 0.6667, 0.6692, 0.0138], ["C", 0.8329, 0.0006, 0.0127], ["C", 0.6652, 0.168, 0.0142], ["C", 0.8329, 0.5021, 0.0139], ["C", 0.0023, 0.8371, 0.0131], ["C", 0.9974, 0.3335, 0.0134], ["Si", 0.1664, 0.6674, 0.0536], ["Si", 0.3325, 0.0003, 0.0543], ["Si", 0.1657, 0.1661, 0.054], ["Si", 0.3331, 0.4993, 0.0543], ["Si", 0.4996, 0.8328, 0.0543], ["Si", 0.5003, 0.3341, 0.0545], ["Si", 0.6667, 0.6671, 0.0542], ["Si", 0.8337, 0.0, 0.0538], ["Si", 0.6666, 0.1672, 0.0546], ["Si", 0.8334, 0.5004, 0.0542], ["Si", 0.0009, 0.8344, 0.0538], ["Si", 0.9994, 0.3333, 0.0541], ["C", 0.1667, 0.5, 0.0681], ["C", 0.3333, 0.8333, 0.0681], ["C", 0.1667, 1.0, 0.0681], ["C", 0.3333, 0.3333, 0.0681], ["C", 0.5, 0.6667, 0.0681], ["C", 0.5, 0.1667, 0.0681], ["C", 0.6667, 0.5, 0.0681], ["C", 0.8333, 0.8333, 0.0681], ["C", 0.6667, 1.0, 0.0681], ["C", 0.8333, 0.3333, 0.0681], ["C", 0.0, 0.6667, 0.0681], ["C", 0.0, 0.1667, 0.0681], ["Si", 0.1667, 0.5, 0.1091], ["Si", 0.3333, 0.8333, 0.1091], ["Si", 0.1667, 1.0, 0.1091], ["Si", 0.3333, 0.3333, 0.1091], ["Si", 0.5, 0.6667, 0.1091], ["Si", 0.5, 0.1667, 0.1091], ["Si", 0.6667, 0.5, 0.1091], ["Si", 0.8333, 0.8333, 0.1091], ["Si", 0.6667, 1.0, 0.1091], ["Si", 0.8333, 0.3333, 0.1091], ["Si", 0.0, 0.6667, 0.1091], ["Si", 0.0, 0.1667, 0.1091], ["C", 0.1667, 0.6667, 0.1227], ["C", 0.3333, 0.0, 0.1227], ["C", 0.1667, 0.1667, 0.1227], ["C", 0.3333, 0.5, 0.1227], ["C", 0.5, 0.8333, 0.1227], ["C", 0.5, 0.3333, 0.1227], ["C", 0.6667, 0.6667, 0.1227], ["C", 0.8333, 0.0, 0.1227], ["C", 0.6667, 0.1667, 0.1227], ["C", 0.8333, 0.5, 0.1227], ["C", 0.0, 0.8333, 0.1227], ["C", 0.0, 0.3333, 0.1227], ["Si", 0.1667, 0.6667, 0.1636], ["Si", 0.3333, 0.0, 0.1636], ["Si", 0.1667, 0.1667, 0.1636], ["Si", 0.3333, 0.5, 0.1636], ["Si", 0.5, 0.8333, 0.1636], ["Si", 0.5, 0.3333, 0.1636], ["Si", 0.6667, 0.6667, 0.1636], ["Si", 0.8333, 0.0, 0.1636], ["Si", 0.6667, 0.1667, 0.1636], ["Si", 0.8333, 0.5, 0.1636], ["Si", 0.0, 0.8333, 0.1636], ["Si", 0.0, 0.3333, 0.1636], ["C", 1.0, 0.5, 0.1771], ["C", 0.1667, 0.8333, 0.1771], ["C", 0.0, 0.0, 0.1771], ["C", 0.1667, 0.3333, 0.1771], ["C", 0.3333, 0.6667, 0.1771], ["C", 0.3333, 0.1667, 0.1771], ["C", 0.5, 0.5, 0.1771], ["C", 0.6667, 0.8333, 0.1771], ["C", 0.5, 1.0, 0.1771], ["C", 0.6667, 0.3333, 0.1771], ["C", 0.8333, 0.6667, 0.1771], ["C", 0.8333, 0.1667, 0.1771], ["Si", 1.0, 0.5, 0.2182], ["Si", 0.1667, 0.8333, 0.2182], ["Si", 0.0, 0.0, 0.2182], ["Si", 0.1667, 0.3333, 0.2182], ["Si", 0.3333, 0.6667, 0.2182], ["Si", 0.3333, 0.1667, 0.2182], ["Si", 0.5, 0.5, 0.2182], ["Si", 0.6667, 0.8333, 0.2182], ["Si", 0.5, 1.0, 0.2182], ["Si", 0.6667, 0.3333, 0.2182], ["Si", 0.8333, 0.6667, 0.2182], ["Si", 0.8333, 0.1667, 0.2182], ["C", 0.1667, 0.6667, 0.2318], ["C", 0.3333, 0.0, 0.2318], ["C", 0.1667, 0.1667, 0.2318], ["C", 0.3333, 0.5, 0.2318], ["C", 0.5, 0.8333, 0.2318], ["C", 0.5, 0.3333, 0.2318], ["C", 0.6667, 0.6667, 0.2318], ["C", 0.8333, 0.0, 0.2318], ["C", 0.6667, 0.1667, 0.2318], ["C", 0.8333, 0.5, 0.2318], ["C", 0.0, 0.8333, 0.2318], ["C", 0.0, 0.3333, 0.2318], ["H", 0.1667, 0.6667, 0.255], ["H", 0.3333, 0.0, 0.255], ["H", 0.1667, 0.1667, 0.255], ["H", 0.3333, 0.5, 0.255], ["H", 0.5, 0.8333, 0.255], ["H", 0.5, 0.3333, 0.255], ["H", 0.6667, 0.6667, 0.255], ["H", 0.8333, 0.0, 0.255], ["H", 0.6667, 0.1667, 0.255], ["H", 0.8333, 0.5, 0.255], ["H", 0.0, 0.8333, 0.255], ["H", 0.0, 0.3333, 0.255], ["O", 0.1575, 0.3345, 0.9645], ["O", 0.5504, 0.3322, 0.7488], ["In", 0.1541, 0.6288, 0.8868], ["In", 0.1861, 0.7017, 0.6575], ["O", 0.3242, 0.1001, 0.7838], ["O", 0.9053, 0.7388, 0.7386], ["In", 0.0294, 0.9048, 0.6595], ["La", 0.1864, 0.1915, 0.7924], ["In", 0.633, 0.1687, 0.9361], ["In", 0.0575, 0.6735, 0.7188], ["In", 0.825, 0.4149, 0.8702], ["O", 0.361, 0.7582, 0.9036], ["In", 0.7344, 0.7748, 0.7177], ["O", 0.8792, 0.5679, 0.7887], ["O", 0.4384, 0.129, 0.8489], ["O", 0.6605, 0.8376, 0.9638], ["O", 0.4602, 0.4638, 0.9054], ["O", 0.0743, 0.4454, 0.8537], ["O", 0.1802, 0.8558, 0.9626], ["O", 0.8017, 0.3447, 0.9139], ["O", 0.1756, 0.0949, 0.6832], ["In", 0.0673, 0.2451, 0.8753], ["O", 0.3474, 0.1623, 0.6289], ["O", 0.5874, 0.1078, 0.7227], ["In", 0.7182, 0.9061, 0.8424], ["In", 0.4677, 0.8843, 0.7184], ["In", 0.0524, 0.1009, 0.7175], ["O", 0.9993, 0.0011, 0.9619], ["O", 0.4417, 0.1181, 0.9115], ["O", 0.5943, 0.6022, 0.7489], ["O", 0.2594, 0.6743, 0.8105], ["O", 0.512, 0.9984, 0.6306], ["O", 0.6614, 0.3348, 0.9653], ["In", 0.1731, 0.4383, 0.7162], ["In", 0.6561, 0.199, 0.8341], ["In", 0.5, 0.648, 0.6584], ["O", 0.4901, 0.4873, 0.6302], ["O", 0.3335, 0.6663, 0.6314], ["O", 0.5599, 0.8329, 0.6835], ["In", 0.7745, 0.0544, 0.7698], ["La", 0.7696, 0.5129, 0.6655], ["In", 0.6171, 0.6172, 0.8722], ["O", 0.9529, 0.6202, 0.8873], ["O", 0.6628, 0.8246, 0.6297], ["O", 0.6503, 0.1394, 0.7915], ["O", 0.6327, 0.9899, 0.9147], ["O", 0.6476, 0.8829, 0.741], ["O", 0.8404, 0.6824, 0.6292], ["La", 0.457, 0.7007, 0.7792], ["La", 0.3049, 0.9133, 0.8155], ["O", 0.8474, 0.1598, 0.6279], ["O", 0.0874, 0.922, 0.8182], ["In", 0.8064, 0.2591, 0.7166], ["O", 0.1641, 0.3313, 0.631], ["O", 0.2548, 0.434, 0.7945], ["O", 0.2397, 0.2999, 0.7367], ["O", 0.9952, 0.0123, 0.6281], ["La", 0.7163, 0.5285, 0.9303], ["La", 0.8875, 0.8008, 0.7913], ["O", 0.3418, 0.4664, 0.6865], ["In", 0.3052, 0.2865, 0.6581], ["O", 0.9925, 0.4989, 0.9641], ["O", 0.2688, 0.8073, 0.6986], ["O", 0.4963, 0.3044, 0.6807], ["La", 0.0377, 0.477, 0.7903], ["In", 0.7464, 0.5157, 0.7527], ["In", 0.401, 0.257, 0.8801], ["O", 0.8356, 0.6769, 0.9654], ["O", 0.9983, 0.5049, 0.6296], ["O", 0.0885, 0.5149, 0.6834], ["In", 0.4765, 0.8286, 0.9413], ["La", 0.0115, 0.8729, 0.8685], ["O", 0.6341, 0.4318, 0.8744], ["O", 0.4952, 0.0016, 0.9662], ["O", 0.3415, 0.1899, 0.9656], ["O", 0.949, 0.1597, 0.9121], ["In", 0.3297, 0.4722, 0.9373], ["O", 0.4066, 0.8821, 0.7638], ["O", 0.7431, 0.2025, 0.6732], ["O", 0.1668, 0.8448, 0.6296], ["O", 0.7032, 0.8764, 0.7976], ["O", 0.8725, 0.9407, 0.6885], ["O", 0.3349, 0.6489, 0.9647], ["O", 0.9747, 0.0335, 0.7608], ["O", 0.1598, 0.4513, 0.9092], ["In", 0.9888, 0.3328, 0.6551], ["O", 0.5068, 0.5072, 0.9645], ["O", 0.9917, 0.2451, 0.6984], ["O", 0.1551, 0.5779, 0.7456], ["O", 0.5752, 0.9791, 0.8476], ["In", 0.8186, 0.961, 0.9309], ["O", 0.7902, 0.7499, 0.8421], ["In", 0.44, 0.9618, 0.8823], ["In", 0.4972, 0.1244, 0.7609], ["In", 0.979, 0.3374, 0.9374], ["O", 0.773, 0.7761, 0.904], ["O", 0.8425, 0.4701, 0.717], ["In", 0.2074, 0.0321, 0.9383], ["O", 0.1769, 0.0894, 0.8974], ["O", 0.9374, 0.0635, 0.8487], ["O", 0.2646, 0.3114, 0.8528], ["O", 0.9995, 0.7192, 0.6784], ["O", 0.636, 0.604, 0.6885], ["O", 0.9064, 0.2692, 0.7571], ["O", 0.2231, 0.8338, 0.8646], ["In", 0.7361, 0.9964, 0.6601], ["In", 0.5307, 0.1643, 0.6559], ["O", 0.6707, 0.3365, 0.6279], ["In", 0.4633, 0.4124, 0.7183], ["In", 0.2882, 0.5142, 0.8374], ["O", 0.5008, 0.6699, 0.8438], ["O", 0.8176, 0.163, 0.9642]]}, "structure_after_r2scan": {"lattice_angstrom": [[9.228, 5.328, 0.0], [-9.228, 5.328, 0.0], [0.0, 0.0, 46.166]], "sites_fractional": [["Si", 0.9989, 0.501, 0.594], ["Si", 0.1674, 0.8362, 0.5942], ["Si", 0.9996, 0.0009, 0.5936], ["Si", 0.1669, 0.3322, 0.595], ["Si", 0.3337, 0.6662, 0.5952], ["Si", 0.3365, 0.1648, 0.5936], ["Si", 0.4992, 0.4969, 0.5945], ["Si", 0.6669, 0.8306, 0.5941], ["Si", 0.5026, 0.9989, 0.5948], ["Si", 0.6683, 0.3338, 0.593], ["Si", 0.8354, 0.6703, 0.5944], ["Si", 0.835, 0.1638, 0.5928], ["C", 0.1671, 0.6672, 0.581], ["C", 0.3355, 0.9985, 0.5801], ["C", 0.1686, 0.1671, 0.5805], ["C", 0.3325, 0.4991, 0.5809], ["C", 0.4994, 0.8312, 0.5807], ["C", 0.5002, 0.3323, 0.5797], ["C", 0.665, 0.6638, 0.5803], ["C", 0.8313, 0.9966, 0.5793], ["C", 0.6675, 0.1652, 0.58], ["C", 0.8337, 0.5013, 0.58], ["C", 0.0011, 0.8346, 0.5798], ["C", 0.0008, 0.3336, 0.5805], ["Si", 0.1673, 0.6672, 0.5398], ["Si", 0.3342, 0.0, 0.5394], ["Si", 0.1676, 0.1673, 0.5396], ["Si", 0.3334, 0.5002, 0.5398], ["Si", 0.5, 0.8332, 0.5397], ["Si", 0.5003, 0.3337, 0.5392], ["Si", 0.6665, 0.6663, 0.5396], ["Si", 0.8329, 0.9992, 0.5391], ["Si", 0.6668, 0.1664, 0.5393], ["Si", 0.8338, 0.5008, 0.5394], ["Si", 0.0005, 0.8339, 0.5393], ["Si", 0.0007, 0.3339, 0.5395], ["C", 0.1667, 0.5, 0.5255], ["C", 0.3333, 0.8333, 0.5255], ["C", 0.1667, 1.0, 0.5255], ["C", 0.3333, 0.3333, 0.5255], ["C", 0.5, 0.6667, 0.5255], ["C", 0.5, 0.1667, 0.5255], ["C", 0.6667, 0.5, 0.5255], ["C", 0.8333, 0.8333, 0.5255], ["C", 0.6667, 1.0, 0.5255], ["C", 0.8333, 0.3333, 0.5255], ["C", 0.0, 0.6667, 0.5255], ["C", 0.0, 0.1667, 0.5255], ["Si", 0.1667, 0.5, 0.4845], ["Si", 0.3333, 0.8333, 0.4845], ["Si", 0.1667, 1.0, 0.4845], ["Si", 0.3333, 0.3333, 0.4845], ["Si", 0.5, 0.6667, 0.4845], ["Si", 0.5, 0.1667, 0.4845], ["Si", 0.6667, 0.5, 0.4845], ["Si", 0.8333, 0.8333, 0.4845], ["Si", 0.6667, 1.0, 0.4845], ["Si", 0.8333, 0.3333, 0.4845], ["Si", 0.0, 0.6667, 0.4845], ["Si", 0.0, 0.1667, 0.4845], ["C", 0.1667, 0.6667, 0.4709], ["C", 0.3333, 0.0, 0.4709], ["C", 0.1667, 0.1667, 0.4709], ["C", 0.3333, 0.5, 0.4709], ["C", 0.5, 0.8333, 0.4709], ["C", 0.5, 0.3333, 0.4709], ["C", 0.6667, 0.6667, 0.4709], ["C", 0.8333, 0.0, 0.4709], ["C", 0.6667, 0.1667, 0.4709], ["C", 0.8333, 0.5, 0.4709], ["C", 0.0, 0.8333, 0.4709], ["C", 0.0, 0.3333, 0.4709], ["Si", 0.1667, 0.6667, 0.43], ["Si", 0.3333, 0.0, 0.43], ["Si", 0.1667, 0.1667, 0.43], ["Si", 0.3333, 0.5, 0.43], ["Si", 0.5, 0.8333, 0.43], ["Si", 0.5, 0.3333, 0.43], ["Si", 0.6667, 0.6667, 0.43], ["Si", 0.8333, 0.0, 0.43], ["Si", 0.6667, 0.1667, 0.43], ["Si", 0.8333, 0.5, 0.43], ["Si", 0.0, 0.8333, 0.43], ["Si", 0.0, 0.3333, 0.43], ["C", 1.0, 0.5, 0.4165], ["C", 0.1667, 0.8333, 0.4165], ["C", 0.0, 0.0, 0.4165], ["C", 0.1667, 0.3333, 0.4165], ["C", 0.3333, 0.6667, 0.4165], ["C", 0.3333, 0.1667, 0.4165], ["C", 0.5, 0.5, 0.4165], ["C", 0.6667, 0.8333, 0.4165], ["C", 0.5, 1.0, 0.4165], ["C", 0.6667, 0.3333, 0.4165], ["C", 0.8333, 0.6667, 0.4165], ["C", 0.8333, 0.1667, 0.4165], ["Si", 1.0, 0.5, 0.3754], ["Si", 0.1667, 0.8333, 0.3754], ["Si", 0.0, 0.0, 0.3754], ["Si", 0.1667, 0.3333, 0.3754], ["Si", 0.3333, 0.6667, 0.3754], ["Si", 0.3333, 0.1667, 0.3754], ["Si", 0.5, 0.5, 0.3754], ["Si", 0.6667, 0.8333, 0.3754], ["Si", 0.5, 1.0, 0.3754], ["Si", 0.6667, 0.3333, 0.3754], ["Si", 0.8333, 0.6667, 0.3754], ["Si", 0.8333, 0.1667, 0.3754], ["C", 0.1667, 0.6667, 0.3618], ["C", 0.3333, 0.0, 0.3618], ["C", 0.1667, 0.1667, 0.3618], ["C", 0.3333, 0.5, 0.3618], ["C", 0.5, 0.8333, 0.3618], ["C", 0.5, 0.3333, 0.3618], ["C", 0.6667, 0.6667, 0.3618], ["C", 0.8333, 0.0, 0.3618], ["C", 0.6667, 0.1667, 0.3618], ["C", 0.8333, 0.5, 0.3618], ["C", 0.0, 0.8333, 0.3618], ["C", 0.0, 0.3333, 0.3618], ["H", 0.1667, 0.6667, 0.3386], ["H", 0.3333, 0.0, 0.3386], ["H", 0.1667, 0.1667, 0.3386], ["H", 0.3333, 0.5, 0.3386], ["H", 0.5, 0.8333, 0.3386], ["H", 0.5, 0.3333, 0.3386], ["H", 0.6667, 0.6667, 0.3386], ["H", 0.8333, 0.0, 0.3386], ["H", 0.6667, 0.1667, 0.3386], ["H", 0.8333, 0.5, 0.3386], ["H", 0.0, 0.8333, 0.3386], ["H", 0.0, 0.3333, 0.3386], ["Si", 0.9987, 0.5011, 0.9981], ["Si", 0.1694, 0.8383, 0.9973], ["Si", 0.0006, 0.0001, 0.9972], ["Si", 0.1648, 0.3319, 0.9997], ["Si", 0.3312, 0.6609, 0.9998], ["Si", 0.336, 0.173, 0.9997], ["Si", 0.5035, 0.5021, 0.9993], ["Si", 0.6672, 0.8333, 0.9992], ["Si", 0.4977, 0.0007, 0.001], ["Si", 0.6659, 0.3345, 1.0], ["Si", 0.8364, 0.6706, 0.9996], ["Si", 0.8302, 0.1659, 0.9994], ["C", 0.1658, 0.6674, 0.0122], ["C", 0.3318, 0.0018, 0.0137], ["C", 0.1637, 0.1647, 0.0133], ["C", 0.3321, 0.4964, 0.0138], ["C", 0.4976, 0.8306, 0.0133], ["C", 0.5006, 0.3354, 0.0142], ["C", 0.6669, 0.6679, 0.0138], ["C", 0.8332, 0.9993, 0.0126], ["C", 0.6649, 0.1662, 0.014], ["C", 0.8325, 0.5002, 0.0136], ["C", 0.002, 0.8354, 0.0131], ["C", 0.9972, 0.3321, 0.0133], ["Si", 0.1667, 0.6676, 0.0536], ["Si", 0.333, 0.0006, 0.0542], ["Si", 0.1662, 0.1663, 0.054], ["Si", 0.3336, 0.4995, 0.0543], ["Si", 0.4999, 0.8329, 0.0542], ["Si", 0.5006, 0.3342, 0.0545], ["Si", 0.6672, 0.6673, 0.0542], ["Si", 0.8343, 0.0002, 0.0538], ["Si", 0.6669, 0.1673, 0.0545], ["Si", 0.8338, 0.5006, 0.0541], ["Si", 0.0013, 0.8347, 0.0538], ["Si", 0.9999, 0.3336, 0.054], ["C", 0.1667, 0.5, 0.0681], ["C", 0.3333, 0.8333, 0.0681], ["C", 0.1667, 1.0, 0.0681], ["C", 0.3333, 0.3333, 0.0681], ["C", 0.5, 0.6667, 0.0681], ["C", 0.5, 0.1667, 0.0681], ["C", 0.6667, 0.5, 0.0681], ["C", 0.8333, 0.8333, 0.0681], ["C", 0.6667, 1.0, 0.0681], ["C", 0.8333, 0.3333, 0.0681], ["C", 0.0, 0.6667, 0.0681], ["C", 0.0, 0.1667, 0.0681], ["Si", 0.1667, 0.5, 0.1091], ["Si", 0.3333, 0.8333, 0.1091], ["Si", 0.1667, 1.0, 0.1091], ["Si", 0.3333, 0.3333, 0.1091], ["Si", 0.5, 0.6667, 0.1091], ["Si", 0.5, 0.1667, 0.1091], ["Si", 0.6667, 0.5, 0.1091], ["Si", 0.8333, 0.8333, 0.1091], ["Si", 0.6667, 1.0, 0.1091], ["Si", 0.8333, 0.3333, 0.1091], ["Si", 0.0, 0.6667, 0.1091], ["Si", 0.0, 0.1667, 0.1091], ["C", 0.1667, 0.6667, 0.1227], ["C", 0.3333, 0.0, 0.1227], ["C", 0.1667, 0.1667, 0.1227], ["C", 0.3333, 0.5, 0.1227], ["C", 0.5, 0.8333, 0.1227], ["C", 0.5, 0.3333, 0.1227], ["C", 0.6667, 0.6667, 0.1227], ["C", 0.8333, 0.0, 0.1227], ["C", 0.6667, 0.1667, 0.1227], ["C", 0.8333, 0.5, 0.1227], ["C", 0.0, 0.8333, 0.1227], ["C", 0.0, 0.3333, 0.1227], ["Si", 0.1667, 0.6667, 0.1636], ["Si", 0.3333, 0.0, 0.1636], ["Si", 0.1667, 0.1667, 0.1636], ["Si", 0.3333, 0.5, 0.1636], ["Si", 0.5, 0.8333, 0.1636], ["Si", 0.5, 0.3333, 0.1636], ["Si", 0.6667, 0.6667, 0.1636], ["Si", 0.8333, 0.0, 0.1636], ["Si", 0.6667, 0.1667, 0.1636], ["Si", 0.8333, 0.5, 0.1636], ["Si", 0.0, 0.8333, 0.1636], ["Si", 0.0, 0.3333, 0.1636], ["C", 1.0, 0.5, 0.1771], ["C", 0.1667, 0.8333, 0.1771], ["C", 0.0, 0.0, 0.1771], ["C", 0.1667, 0.3333, 0.1771], ["C", 0.3333, 0.6667, 0.1771], ["C", 0.3333, 0.1667, 0.1771], ["C", 0.5, 0.5, 0.1771], ["C", 0.6667, 0.8333, 0.1771], ["C", 0.5, 1.0, 0.1771], ["C", 0.6667, 0.3333, 0.1771], ["C", 0.8333, 0.6667, 0.1771], ["C", 0.8333, 0.1667, 0.1771], ["Si", 1.0, 0.5, 0.2182], ["Si", 0.1667, 0.8333, 0.2182], ["Si", 0.0, 0.0, 0.2182], ["Si", 0.1667, 0.3333, 0.2182], ["Si", 0.3333, 0.6667, 0.2182], ["Si", 0.3333, 0.1667, 0.2182], ["Si", 0.5, 0.5, 0.2182], ["Si", 0.6667, 0.8333, 0.2182], ["Si", 0.5, 1.0, 0.2182], ["Si", 0.6667, 0.3333, 0.2182], ["Si", 0.8333, 0.6667, 0.2182], ["Si", 0.8333, 0.1667, 0.2182], ["C", 0.1667, 0.6667, 0.2318], ["C", 0.3333, 0.0, 0.2318], ["C", 0.1667, 0.1667, 0.2318], ["C", 0.3333, 0.5, 0.2318], ["C", 0.5, 0.8333, 0.2318], ["C", 0.5, 0.3333, 0.2318], ["C", 0.6667, 0.6667, 0.2318], ["C", 0.8333, 0.0, 0.2318], ["C", 0.6667, 0.1667, 0.2318], ["C", 0.8333, 0.5, 0.2318], ["C", 0.0, 0.8333, 0.2318], ["C", 0.0, 0.3333, 0.2318], ["H", 0.1667, 0.6667, 0.255], ["H", 0.3333, 0.0, 0.255], ["H", 0.1667, 0.1667, 0.255], ["H", 0.3333, 0.5, 0.255], ["H", 0.5, 0.8333, 0.255], ["H", 0.5, 0.3333, 0.255], ["H", 0.6667, 0.6667, 0.255], ["H", 0.8333, 0.0, 0.255], ["H", 0.6667, 0.1667, 0.255], ["H", 0.8333, 0.5, 0.255], ["H", 0.0, 0.8333, 0.255], ["H", 0.0, 0.3333, 0.255], ["O", 0.1584, 0.3317, 0.9644], ["O", 0.5512, 0.327, 0.7488], ["In", 0.1608, 0.6185, 0.8867], ["In", 0.1843, 0.6977, 0.6573], ["O", 0.3264, 0.0932, 0.784], ["O", 0.9056, 0.7348, 0.7386], ["In", 0.0285, 0.9011, 0.6595], ["La", 0.1912, 0.1869, 0.7932], ["In", 0.6359, 0.1633, 0.9363], ["In", 0.0569, 0.6683, 0.7186], ["In", 0.8313, 0.4038, 0.8702], ["O", 0.3678, 0.7453, 0.9033], ["In", 0.7359, 0.7712, 0.7179], ["O", 0.8825, 0.5618, 0.7878], ["O", 0.4457, 0.121, 0.8496], ["O", 0.6619, 0.8354, 0.9636], ["O", 0.4655, 0.455, 0.9051], ["O", 0.0829, 0.4396, 0.8536], ["O", 0.1792, 0.8512, 0.9623], ["O", 0.8054, 0.3386, 0.9142], ["O", 0.1752, 0.0918, 0.6829], ["In", 0.0767, 0.2319, 0.876], ["O", 0.3464, 0.16, 0.6289], ["O", 0.5816, 0.1025, 0.7214], ["In", 0.7275, 0.8995, 0.8429], ["In", 0.4663, 0.8783, 0.7184], ["In", 0.0526, 0.096, 0.7176], ["O", 0.0013, 0.999, 0.9616], ["O", 0.4401, 0.1078, 0.9119], ["O", 0.5913, 0.5963, 0.7483], ["O", 0.2659, 0.6675, 0.8106], ["O", 0.5108, 0.9968, 0.6303], ["O", 0.6607, 0.3313, 0.9649], ["In", 0.1716, 0.4323, 0.7161], ["In", 0.6593, 0.1874, 0.8342], ["In", 0.4987, 0.6456, 0.6584], ["O", 0.4888, 0.4854, 0.63], ["O", 0.3324, 0.664, 0.6312], ["O", 0.5588, 0.831, 0.6831], ["In", 0.7785, 0.0484, 0.7704], ["La", 0.7671, 0.5101, 0.6655], ["In", 0.6222, 0.6073, 0.872], ["O", 0.9596, 0.6112, 0.8873], ["O", 0.6623, 0.8225, 0.6295], ["O", 0.6452, 0.1244, 0.7917], ["O", 0.6329, 0.9842, 0.9145], ["O", 0.6519, 0.8831, 0.7405], ["O", 0.8402, 0.6802, 0.6291], ["La", 0.4656, 0.6977, 0.7797], ["La", 0.3128, 0.9077, 0.8158], ["O", 0.8468, 0.1577, 0.6279], ["O", 0.0934, 0.9078, 0.8189], ["In", 0.803, 0.2526, 0.7168], ["O", 0.163, 0.3293, 0.631], ["O", 0.2622, 0.4278, 0.7942], ["O", 0.24, 0.2942, 0.7362], ["O", 0.9928, 0.0084, 0.6282], ["La", 0.7289, 0.5247, 0.93], ["La", 0.8945, 0.7953, 0.792], ["O", 0.3414, 0.464, 0.6864], ["In", 0.3043, 0.2841, 0.658], ["O", 0.9913, 0.4947, 0.9634], ["O", 0.2679, 0.8031, 0.6984], ["O", 0.4949, 0.3021, 0.6806], ["La", 0.0435, 0.4738, 0.7901], ["In", 0.7468, 0.5109, 0.7523], ["In", 0.4084, 0.2509, 0.8802], ["O", 0.8377, 0.6765, 0.9652], ["O", 0.9975, 0.5024, 0.6296], ["O", 0.0889, 0.5107, 0.6833], ["In", 0.4771, 0.8234, 0.9415], ["La", 0.0187, 0.861, 0.8689], ["O", 0.6407, 0.4226, 0.8737], ["O", 0.494, 0.9976, 0.9658], ["O", 0.3409, 0.1905, 0.9652], ["O", 0.9447, 0.1514, 0.9113], ["In", 0.3349, 0.4653, 0.9373], ["O", 0.4062, 0.8738, 0.7633], ["O", 0.7426, 0.1999, 0.673], ["O", 0.1665, 0.8425, 0.6296], ["O", 0.7102, 0.8695, 0.7978], ["O", 0.8727, 0.937, 0.6883], ["O", 0.3342, 0.6443, 0.9644], ["O", 0.9789, 0.0313, 0.7613], ["O", 0.1649, 0.4396, 0.909], ["In", 0.9864, 0.3293, 0.6553], ["O", 0.5108, 0.5072, 0.9643], ["O", 0.9889, 0.2389, 0.6987], ["O", 0.1531, 0.5716, 0.7453], ["O", 0.5812, 0.9686, 0.8478], ["In", 0.8204, 0.953, 0.9306], ["O", 0.7976, 0.742, 0.8423], ["In", 0.4469, 0.9526, 0.8828], ["In", 0.498, 0.1183, 0.7606], ["In", 0.9828, 0.3312, 0.9373], ["O", 0.7764, 0.7704, 0.9032], ["O", 0.8412, 0.4647, 0.7164], ["In", 0.216, 0.0298, 0.9376], ["O", 0.1782, 0.0865, 0.8969], ["O", 0.9474, 0.0605, 0.8471], ["O", 0.272, 0.3035, 0.8521], ["O", 0.9986, 0.715, 0.6782], ["O", 0.6363, 0.6031, 0.6881], ["O", 0.903, 0.2637, 0.7574], ["O", 0.23, 0.8256, 0.8651], ["In", 0.7373, 0.9935, 0.6602], ["In", 0.5299, 0.1608, 0.6562], ["O", 0.6692, 0.3335, 0.628], ["In", 0.4618, 0.4066, 0.7184], ["In", 0.2947, 0.5063, 0.8373], ["O", 0.5086, 0.6591, 0.8428], ["O", 0.8185, 0.1605, 0.964]]}, "definitions": "The barrier for holes is the channel's valence edge less the insulator's, and that for electrons is the insulator's conduction edge less the channel's. By our own rule, the glass's valence edge passes over one filled level for every 20 anions, which in oxides usually puts it 0.2 to 0.7 eV under the highest, and with nitrogen can put it further. Its conduction edge passes over up to as many empty levels that are spread over fewer than ten atoms.", "run_times": ["r²SCAN and HSE06 on the channel's crystal (8 atoms): 8 s on 16 vCPUs (Intel Xeon).", "melt, quench and vibrations of the glass with PET-MAD, 6 runs (110 atoms): 834 to 1,153 s each on 4 vCPUs (Intel Xeon).", "r²SCAN relaxation of the glass in the DFT code, 6 runs (110 atoms): 163 to 472 s each on 16 vCPUs (AMD EPYC, Intel Xeon).", "levels of the glass in the DFT code, once with HSE06 and twice with dielectric-dependent PBE0, 6 runs (110 atoms): 335 to 518 s each on 16 vCPUs (AMD EPYC).", "melt and quench of the insulator on the channel with PET-MAD, 10 runs (280 atoms): 1,301 to 2,198 s each on 16 vCPUs (AMD EPYC).", "r²SCAN relaxation of the stack in the DFT code, 10 runs (376 atoms): 198 to 679 s each on 16 vCPUs (AMD EPYC, Intel Xeon)."]}